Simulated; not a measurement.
{"formula": "Ag2CdZn3Ga2S8", "space_group": "P1", "property": "point defect", "of": {"defect": "Nd on Cd's site"}, "method": {"name": "HSE06 supercell at one k-point, with the atoms held where r²SCAN left them after a search in PBEsol, and corrected for its size, with the 4f electrons of Nd held in the core, as many as Nd³⁺ has", "program": "VASP 6.6.1, with our DFT code for the band gap and the permittivities, and pydefect 0.10.1 for the correction", "known_error": "This sort of defect wasn't checked systematically, but donors' levels deeper than 0.1 eV were 0.3 eV from measured ones on average, and anion vacancies' 0.5 eV; any level at which the 4f shell of Nd gains or loses an electron is missing, and so is any charge that needs one."}, "notes": ["Charges from +1 to −1 were calculated, in a supercell of 64 atoms whose images lie 12.2 Å apart. There, at one mean-value k-point, away from Γ, VASP relaxed nine defect structures with PBEsol, and then, with r²SCAN, the best at each charge that the defect held. A relaxation stops, often at its first step in the second functional, once it is predicted to gain under 4 meV more in the first or 8 meV in the second, and that gain is counted. One that runs out of steps may have up to 50 meV left. The size correction (after Kumagai and Oba) uses a static permittivity of 8.6 to 9.0 by axis.", "The 4f electrons of Nd are held in the core, so any band edge, level or trapping that they would bring is left out.", "Only the nearest neighbours are listed, so longer bonds may be left out.", "The remaining notes are on the crystal's structure and ground state.", "r²SCAN puts Cu's and Ag's filled d levels too high, so such a compound's gap is typically 0.6 to 1.1 eV too narrow, and can close."], "caution": "Some of these results are doubtful; see the notes after them.", "structure": {"cell": {"a": 6.421, "b": 6.683, "c": 7.917, "alpha": 90.15, "beta": 90.03, "gamma": 89.86}, "sites": [["Ag", "1a", 0, 0, 0], ["Ag", "1a", 0.4882, 0.3203, 0.515], ["Cd", "1a", 0.9903, 0.4999, 0.2605], ["Zn", "1a", 0.4889, 0.8412, 0.2557], ["Zn", "1a", 0.4868, 0.833, 0.7584], ["Zn", "1a", 0.9888, 0.4995, 0.7581], ["Ga", "1a", 0.4896, 0.3445, 1.0032], ["Ga", "1a", 0.985, 0.9879, 0.5137], ["S", "1a", 0.3424, 0.9647, 0.5087], ["S", "1a", 0.3532, 0.5067, 0.775], ["S", "1a", 0.3851, 0.5047, 0.2431], ["S", "1a", 0.3915, 0.0129, 0.0058], ["S", "1a", 0.8438, 0.3524, 0.9934], ["S", "1a", 0.8523, 0.8547, 0.2726], ["S", "1a", 0.8528, 0.823, 0.7412], ["S", "1a", 0.8839, 0.3138, 0.5241]], "relaxed_in": "r²SCAN", "starting_structure": "a calculated one from the Materials Project"}, "values": {"host_band_gap_eV": 2.66, "stable_charges": [1, 0], "transition_levels": [{"charges": "+1/0", "above_valence_band_eV": 2.63, "below_conduction_band_eV": 0.04, "kind": "shallow donor"}]}, "ground_state": {"method": "r²SCAN", "program": "our DFT code", "energy_above_hull_meV_per_atom": 8, "magnetic_order": "none"}, "notes_on_the_results": {"notes": ["VASP then ran HSE06 on three of the defect's structures and on the perfect cell, with the atoms held. Those are the states that were stable in r²SCAN or might become so, and the hybrid hasn't tested any other charge. The valence-band top is the perfect cell's highest level, moved by r²SCAN's step from its k-point to the true top, and the gap of 2.7 eV is HSE06's by our DFT code.", "As the Fermi level rises through the gap, the defect's charge goes from +1 to 0. (+1/0) is shallow: no deeper state of its electron was found, and a hydrogen-like model with a calculated band mass of 0.2 free-electron masses binds it by roughly 0.035 eV. No negative state was found to be stable in the gap (though the crossing (+1/−1) lies only 0.18 eV inside the conduction band).", "Counting from the valence-band top, the study from r²SCAN's energies, in the same gap, has (+1/0) shallow, about 0.035 eV from the conduction-band bottom by a hydrogen-like model.", "At a charge of +1, it has 4 S at 2.67 to 2.73 Å, where Cd had 4 S at 2.51 to 2.54 Å.", "A shallow level's depth isn't the hybrid's own, since the model takes its mass and permittivity from the study in r²SCAN. HSE06 often makes so wide a gap too narrow, by a few tenths of an eV or, in the widest, by over 2 eV, so levels may lie further from one edge or both than is given, and one just inside the true gap may be missed."]}, "run_times": {"this_property": ["Our DFT code, r²SCAN single point (16 atoms, 36 k-points): 23 s on 4 vCPUs (AMD EPYC).", "Our DFT code, HSE06 single point with band energies (16 atoms, 36 k-points, bands at 1 k-point): 5.1 min on 16 vCPUs (AMD EPYC).", "Our DFT code, r²SCAN single point with band energies (16 atoms, 60 k-points, bands at 4 k-points): 17 s on 16 vCPUs (AMD EPYC).", "Our DFT code, r²SCAN DFPT Γ-point phonons, permittivity and Born charges with their ground state (16 atoms, 48 k-points, further k-points of its own for the field's response): 3.4 min on 16 vCPUs (AMD EPYC).", "pydefect, finite-size charge corrections, 17 runs: 2 to 3 s each on 4 vCPUs (AMD EPYC), summing to 43 s.", "Its runs, timed or not, include those on the perfect crystal, and the semilocal search for the defect's structures."]}}